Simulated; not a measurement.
{"formula": "NiSeS", "space_group": "P3m1", "property": "plasma frequency and Fermi velocity", "method": {"name": "r²SCAN+rVV10", "program": "The DFT code and BoltzTraP2 26.3.1", "known_error": "In our tests on 28 metals, its plasma frequencies missed the measured ones by 13% in the median and were mostly too high, most of all in the magnets Fe and FeSn, at 1.7 and 2.6 times the measured."}, "notes": ["BoltzTraP2 interpolated the bands from 423 irreducible k-points. The sums over the Fermi surface are at 300 K, without spin–orbit coupling. The plasma frequency is Drude's, unscreened. All electrons are taken to have one mean free path λ, which isn't calculated. Correlations that make electrons heavier are left out."], "caution": "The crystal's structure or ground state is in some doubt; see the notes after the results.", "structure": {"cell": {"a": 3.447, "c": 4.86}, "sites": [["Ni", "1a", 0, 0, 0], ["Se", "1b", "1/3", "2/3", 0.2616], ["S", "1c", "2/3", "1/3", 0.7719]], "relaxed_in": "r²SCAN+rVV10", "starting_structure": "a calculated one from the Alexandria database"}, "values": {"plasma_frequency_eV": 4.02, "rms_fermi_velocity_1e5_m_per_s": 4.99, "resistivity_times_mean_free_path_1e-16_ohm_m2": 16.0, "lowest_plasma_frequency_eV": 4.01, "highest_plasma_frequency_eV": 4.04, "resistivity_times_mean_free_path_along_best_axis_1e-16_ohm_m2": 15.2, "resistivity_times_mean_free_path_along_worst_axis_1e-16_ohm_m2": 16.5}, "ground_state": {"method": "r²SCAN+rVV10", "program": "dft", "energy_above_hull_meV_per_atom": 63, "magnetic_order": "none"}, "notes_on_the_results": {"notes": ["The plasma frequency is 4.01 eV in the ab plane and 4.04 along c, with a root mean square of 4.02. On their own k-mesh, these sums have 0.41 states per eV and atom at the Fermi level.", "The resistivity times λ is 16.5 × 10⁻¹⁶ Ω m² in the ab plane and 15.2 along c, with a harmonic mean of 16.0.", "The remaining notes are on the crystal's structure and ground state.", "Another structure of this formula, one from the Materials Project in space group P2_13, lies 46 meV per atom below the crystal."]}, "run_times": {"this_property": ["r²SCAN+rVV10 single point with band energies, 3 runs (3 atoms, 972 k-points): from 9 s (bands at 181 k-points) to 46 s (bands at 320 k-points) on 4 vCPUs, summing to 68 s.", "BoltzTraP2, band interpolation and Boltzmann transport, 2 runs (3 atoms, 5 bands): 11 s (181 irreducible k-points) and 12 s (423 irreducible k-points) on 4 vCPUs (Intel Xeon).", "Together these used 6.1 vCPU-minutes."]}}